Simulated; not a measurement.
{"formula": "LiAgGaBr5", "space_group": "C2/c", "property": "effective masses", "method": {"name": "r²SCAN+rVV10 without spin–orbit coupling or phonons, as the bare bands' conductivity masses, averaged over each edge's carriers at 300 K", "program": "The DFT code and BoltzTraP2 26.3.1", "known_error": "We have no test on bands as narrow as its holes', whose masses depend strongly on the functional, and whose real carriers often hop as small polarons, while in our tests the electrons' masses of 12 semiconductors were 8% off HSE06's."}, "notes": ["The layers lie in the bc plane.", "A carrier's mass is the harmonic mean over directions.", "The distance to the next band is the least at one k-point, among the states within 0.1 eV of the edge.", "Coordinates of k are in the reciprocal axes of the conventional cell.", "The remaining notes are on the crystal's structure and ground state.", "r²SCAN+rVV10 puts Cu's and Ag's filled d levels too high, so such a compound's gap is typically 1 to 2 eV too narrow, and can close."], "structure": {"cell": {"a": 9.756, "b": 10.775, "c": 9.384, "beta": 114.18}, "sites": [["Li", "4a", 0, 0, 0], ["Ag", "4e", 0, 0.3347, 0.25], ["Ga", "4e", 0, 0.6638, 0.25], ["Br", "4e", 0, 0.0952, 0.25], ["Br", "8f", 0.1346, 0.2163, 0.6463], ["Br", "8f", 0.1655, 0.4689, 0.9435]], "relaxed_in": "r²SCAN+rVV10", "starting_structure": "a calculated one from the Alexandria database"}, "values": {"electron_mass_mₑ": 0.4, "electron_masses_by_direction_mₑ": {"along b": 0.37, "at 8° from the normal to the bc plane": 0.39, "at 8° from c": 0.44}, "electron_mass_within_layers_mₑ": 0.4, "electron_density_of_states_mass_mₑ": 0.39, "effective_density_of_conduction_states_at_300_K_per_cm3": 6.1e+18, "conduction_bottom_at": "Γ", "distance_to_the_next_conduction_band_eV": 0.41, "hole_mass_mₑ": 3.1, "hole_masses_by_direction_mₑ": {"at 5° from [101]": 1.3, "along b": 7.8, "at 3° from [10−1]": 16}, "hole_mass_within_layers_mₑ": 4.6, "hole_density_of_states_mass_mₑ": 6.0, "effective_density_of_valence_states_at_300_K_per_cm3": 3.7e+20, "valence_top_at": "near k = (0.47, 0, −0.39)", "distance_to_the_next_valence_band_eV": 0.0}, "ground_state": {"method": "r²SCAN+rVV10", "program": "dft", "energy_above_hull_meV_per_atom": 59, "magnetic_order": "none"}, "run_times": {"this_property": ["r²SCAN+rVV10 single point with band energies, 6 runs (16 atoms, 30 k-points): from 15 s (bands at 67 k-points) to 57 s (bands at 268 k-points) on 16 vCPUs (Intel Xeon), summing to 3.8 min.", "r²SCAN+rVV10 single point with band energies (16 atoms, 30 k-points, bands at 1 k-point): 17 s on 4 vCPUs (Intel Xeon).", "BoltzTraP2, band interpolation and Boltzmann transport (16 atoms, 7 bands, 615 irreducible k-points): 13 s on 4 vCPUs (AMD EPYC).", "Together these used 62 vCPU-minutes."]}}